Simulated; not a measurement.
{"formula": "Ba5Bi2O2", "space_group": "P4/mmm", "property": "lattice thermal conductivity", "of": {"temperature_K": 600}, "method": {"name": "the phonons' Boltzmann equation with three-phonon, four-phonon and isotope scattering, and wave-like tunnelling between branches, on forces from r²SCAN+rVV10", "program": "The DFT code, phono3py 4.13 and FourPhonon 1.3, with our own scripts for the force constants", "known_error": "In our tests near 300 K, some in PBEsol, crystals that were too anharmonic for this method or had imaginary modes came out at 0.3 to 4 times the measured value."}, "notes": ["The crystal is taken as perfectly ordered, and any mixing of its elements on one kind of site, as in a solid solution, would usually lower the conductivity, and greatly if their masses differ widely.", "An element's sites are numbered in the order in which the structure lists them.", "Wavevectors q are in the reciprocal axes of the conventional cell.", "The vibrations are calculated without spin–orbit coupling, which can shift them with such heavy atoms.", "The remaining notes are on the crystal's structure and ground state.", "Without spin–orbit coupling, the gap in r²SCAN+rVV10 of a compound of Pb, Bi or Po can be far wider than the real one, as it is in PbTe and Bi₂Te₃.", "With spin–orbit coupling a gap in r²SCAN+rVV10 is usually too narrow, so it needn't be nearer the real one than the gap without."], "caution": "Some of these results are doubtful; see the notes after them.", "structure": {"cell": {"a": 5.361, "c": 10.604}, "sites": [["Ba", "1a", 0, 0, 0], ["Ba", "4i", 0, 0.5, 0.28], ["Bi", "1c", 0.5, 0.5, 0], ["Bi", "1d", 0.5, 0.5, 0.5], ["O", "2g", 0, 0, 0.2409]], "relaxed_in": "r²SCAN+rVV10", "starting_structure": "a calculated one from the Alexandria database"}, "values": {"conductivity_W_per_m_K": null}, "ground_state": {"method": "r²SCAN+rVV10", "program": "dft", "energy_above_hull_meV_per_atom": 42, "magnetic_order": "none"}, "notes_on_the_results": {"notes": ["The conductivity isn't settled, since at 600 K the calculated widths of its phonons are on average 22.8% of their frequencies, counting none as over 100%, and we trust this perturbation theory only up to 8%. Without four-phonon scattering, whose calculated rates are unsure once they are so high, the mean width would be 14.0%. The fitted force constants give no imaginary phonon.", "The solution itself came to 0.54 W/(m K), as a mean over directions. That and the figures below may be far off, and count as no values. In our tests, crystals that were too anharmonic mostly came out at 0.4 to 0.9 times their measured conductivities, but CuI at 4 times. The force constants were fitted to the forces in 86 randomly displaced supercells, with Born charges found by perturbation theory with r²SCAN.", "By direction, the solution came to 0.57 W/(m K) in the plane of a and b, and 0.49 along c.", "The heat capacity is 1.21 MJ/(m³ K). In displacements as large as classical thermal motion's, the cubic forces are 27% of the harmonic ones. The strongest bonds set that figure, which says little of a loosely held atom. Over all the modes, most of which carry little heat, the phonons' widths are on average 22.8% of their frequencies, and would be 14.0% without four-phonon scattering. Four-phonon collisions make 28% of the scattering of those that carry the heat.", "Half of the heat is carried by phonons below 35 cm⁻¹, and nine tenths below 126, in a spectrum that reaches 354 and whose widest gap runs from 304 to 328. Half is carried by free paths of over 2.4 nm, in modes that hold 3.3% of the heat capacity. Half is carried by phonons that are faster than 1.6 km/s, and half by those that live longer than 1.9 ps. These medians follow whichever modes still carry the heat, so more scattering can raise them.", "By frequency, in steps of 20 cm⁻¹ from zero, the shares of the heat are 23, 33, 14, 10, 7, 3, 1, 2, 1 and 2%, with 5% above 200. By branch, counted from the lowest at each wavevector, the first 6 carry 15, 24, 17, 5, 3 and 1%, and the other 21 together 34%.", "These are the 8 modes with the largest shares of the heat on this mesh of 1,183 wavevectors, each with its number of equivalent wavevectors, its frequency, speed and lifetime, and their joint share: branch 2 at q = (1/13, 0, 0), ×4, 11 cm⁻¹, 2.2 km/s, 33 ps, 3.8%; branch 3 at q = (0, 0, 1/7), ×2, 15 cm⁻¹, 3.3 km/s, 25 ps, 3.1%; branch 2 at q = (1/13, 0, 1/7), ×8, 13 cm⁻¹, 1.9 km/s, 16 ps, 2.5%; branch 3 at q = (1/13, 0, 1/7), ×8, 20 cm⁻¹, 3.0 km/s, 5.5 ps, 2.0%; branch 1 at q = (1/13, 0, 0), ×4, 8 cm⁻¹, 1.7 km/s, 20 ps, 1.4%; branch 2 at q = (1/13, 1/13, 1/7), ×8, 16 cm⁻¹, 1.9 km/s, 10 ps, 1.4%; branch 3 at q = (1/13, 1/13, 1/7), ×8, 27 cm⁻¹, 3.1 km/s, 3.6 ps, 1.3%; branch 2 at q = (2/13, 1/13, 1/7), ×16, 21 cm⁻¹, 1.8 km/s, 5.9 ps, 1.1%. The modes nearest Γ also stand for the longer waves that the mesh misses, so their shares, and those of the lowest frequencies, depend on the mesh. The four-phonon rates are sampled at random, so the lifetime and share of a mode that is scattered mostly that way can be far off.", "It would be 30% higher without four-phonon scattering, the same with one isotope of each element, and 1% higher by relaxation times. Tunnelling between modes gives 35% of it, or 0.19 W/(m K), which is left out of the shares of the heat above. Our own correction for the longest sound waves, which phono3py's mesh samples poorly, gives 6% of the conductivity. In grains of 100 nm, whose walls scatter every phonon, it is 0.51 W/(m K), or 94% as much. Of the heat in those grains, tunnelling aside, half is carried below 38 cm⁻¹ and nine tenths below 145, and the lowest three branches carry 53%. With the bulk crystal's tunnelling, the conductivity within such a grain is 0.54 W/(m K) along a, 0.54 along b and 0.45 along c. Tunnelling isn't calculated again for the mean values without four-phonon scattering, with one isotope of each element and in grains, but is held at 0.19 W/(m K).", "By the fitted force constants, the lowest optical mode at Γ is 40 cm⁻¹, moving the atoms mostly perpendicular to c, with 59% of its kinetic energy on Bi (40% on Bi1 and 19% on Bi2) and 41% on Ba (23% on Ba1 and 18% on Ba2); and the lowest mode of the waves that double the cell, at M, is 16 cm⁻¹, moving the atoms mostly perpendicular to c, with 100% of its kinetic energy on Ba (100% on Ba2). Under 40 cm⁻¹ the fit can be off by tens of cm⁻¹, and can hide a weak instability.", "At 600 K its phonons are strongly damped. Heat then also shifts their frequencies, which is left out, and can change the value by a third or more.", "A separate calculation of its harmonic spectrum, by frozen waves, found no imaginary mode at its own wavevectors."]}, "run_times": {"this_property": ["Drawing of randomly displaced supercells: 1 s on 4 vCPUs (AMD EPYC).", "r²SCAN+rVV10 single point, 90 runs: from 11 s (27 atoms, 16 k-points) to 2.1 min (45 atoms, 3×3×3 k-mesh) on 16 vCPUs, summing to 46 min.", "r²SCAN DFPT permittivity and Born charges with their ground state (9 atoms, 128 k-points, further k-points of its own for the field's response): 93 s on 4 vCPUs (Intel Xeon 6975P-C).", "phono3py and FourPhonon, phonon Boltzmann transport with three-phonon scattering and randomly sampled four-phonon processes, after a fit of force constants to given forces (9 atoms, 1,183 three-phonon q-points): 4.4 min on 16 vCPUs (AMD EPYC).", "Together these used 14 vCPU-hours."]}}